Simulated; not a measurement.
{"formula": "ScInSnI6", "space_group": "P312", "property": "refractive index and optical absorption", "method": {"name": "r²SCAN+rVV10 by independent particles, moved to HSE06's gap, without excitons, local fields, phonons or spin–orbit coupling", "program": "dft", "known_error": "In our tests on 54 crystals with direct gaps over 1.2 eV, it missed the refractive index measured below the gap by 3% on average, while Abbe numbers were about a quarter too high, and absorption near the edge was often only half the measured."}, "notes": ["If p, d or f levels of I form a band edge, spin–orbit coupling mixes them, which can brighten a weak or forbidden transition, though not one that parity forbids, and can shrink the spread between polarisations.", "The onsets share the error of HSE06's gap. In our tests on 31 oxides and halides of Zn, Cd, Ga, In, Ge, Sn or Sb, HSE06's gap was nearly always narrower than the measured one, by 0.55 eV on average.", "Coordinates of k are in the reciprocal axes of the conventional cell.", "The remaining notes are on the crystal's structure and ground state.", "The gap of a halide in r²SCAN+rVV10 is typically 25 to 35% too narrow, by our tests.", "With spin–orbit coupling a gap in r²SCAN+rVV10 is usually too narrow, so it needn't be nearer the real one than the gap without."], "caution": "Some of these results are doubtful; see the notes after them.", "structure": {"cell": {"a": 7.764, "c": 7.182}, "sites": [["Sc", "1a", 0, 0, 0], ["In", "1d", "1/3", "2/3", 0.5], ["Sn", "1e", "2/3", "1/3", 0], ["I", "6l", 0.3093, 0.0162, 0.2378]], "relaxed_in": "r²SCAN+rVV10", "starting_structure": "a calculated one from the Alexandria database"}, "values": {"refractive_index_at_long_wavelengths": 2.4, "electronic_permittivity": 5.77, "refractive_index_at_589_nm": 2.69, "refractive_index_at_589_nm_by_polarisation": {"across c": 2.75, "along c": 2.58}, "birefringence_at_long_wavelengths": 0.085, "birefringence_at_589_nm": 0.169, "abbe_number": null, "onset_of_direct_absorption_at_1_per_μm_eV": 2.53, "onset_above_band_gap_eV": 0.15, "onset_of_direct_absorption_at_10_per_μm_eV": 2.72, "direct_absorption_at_589_nm_per_μm": 0, "efficiency_of_an_ideal_solar_cell_0.5_μm_thick_by_direct_absorption_percent": 11.1}, "ground_state": {"method": "r²SCAN+rVV10", "program": "dft", "energy_above_hull_meV_per_atom": 40, "magnetic_order": "none"}, "notes_on_the_results": {"notes": ["Every transition is moved up by 0.65 eV, which makes the least direct gap 2.53 eV, as in HSE06. The band gap in HSE06 is 2.37 eV, and without phonons nothing is absorbed between the two.", "The transition across r²SCAN+rVV10's least direct gap, at a point near k = (0, 0, 0.2), is weak: its Kane energy 2|p|²/m is 0.48 eV, as a mean over polarisations (0.72 across c and 0.00 along c). The first transition at that point whose mean Kane energy is 1 eV or more lies 0.94 eV higher.", "Some polarisation reaches 1 per μm at 2.53 eV, and at 2.63 eV all of them do, a spread of 0.10 eV. By axis, it is first reached at 2.53 eV across c and 2.63 eV along c.", "Up to 10 eV, the mean ε₂, smoothed by 0.1 eV, has peaks of 5.8 at 3.0 eV, 7.8 at 4.5 eV, 7.9 at 5.6 eV and 4.2 at 9.2 eV.", "The mean index rises by 0.5994 from 656 to 486 nm, for an Abbe number of 2.8, which doesn't count, since the crystal absorbs at or near those wavelengths.", "Sunlight (AM1.5G) offers 7.8 mA/cm² above the band gap of 2.37 eV, of which a film 500 nm thick on a mirror, with no reflection at its front, absorbs 5.8 by direct transitions. With only the radiative loss of a perfect absorber with that gap, a film's efficiency would be 11.1%.", "Spin–orbit coupling, which is left out, narrows the least direct gap by 0.16 eV, and may move the onsets by as much."]}, "run_times": {"this_property": ["HSE06 single point with band energies (9 atoms, 36 k-points, bands at 7 k-points): 85 s on 16 vCPUs (Intel Xeon).", "r²SCAN+rVV10 single point with independent-particle optics (9 atoms, 4×4×4 k-mesh, 138 bands, k·p interpolation between the k-points): 1.8 min on 4 vCPUs (Intel Xeon).", "r²SCAN+rVV10 single point with independent-particle optics (9 atoms, 4×4×4 k-mesh, 1 k-point for the optics, 26 empty bands): 53 s on 4 vCPUs (Intel Xeon).", "Together these used 33 vCPU-minutes."]}}